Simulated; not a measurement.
{"formula": "CaY3S4", "space_group": "Pmmm", "property": "optical response and colour of a metal", "method": {"name": "r²SCAN", "program": "dft", "known_error": "In our tests on 21 metals, its reflectance near 633 nm missed the measured one by 4 percentage points in the median, but by 19 to 28 in copper, TiN and AuAl₂, and in an earlier test by 38 in VN."}, "notes": ["The spectrum is that of independent particles, without local fields or spin–orbit coupling. The free electrons' damping isn't calculated, but taken as 0.1 eV. The transitions between bands are smeared by 0.1 eV, and their lifetimes, which would smooth peaks and dips, are left out.", "A reflectance is a flat surface's at normal incidence, and the colour is that of its mirror reflection in daylight. They and ε are means over polarisations. The film is free-standing and has that mean ε, and the sunlight is AM1.5G. The sphere is far smaller than the wavelength, and a value for a range is a mean over photon energy. The dip is the lowest clear local minimum from 390 to 750 nm, and its place is only rough.", "The lowest plasmon is taken as the first energy at which ε₁ rises through zero with an ε₂ under 2, or under 5 if that zero is sharp. The strongest peak of energy loss can lie far higher."], "structure": {"cell": {"a": 3.925, "b": 5.544, "c": 7.889}, "sites": [["Ca", "1a", 0, 0, 0], ["Y", "1c", 0, 0, 0.5], ["Y", "2t", 0.5, 0.5, 0.2607], ["S", "1e", 0, 0.5, 0], ["S", "1g", 0, 0.5, 0.5], ["S", "2s", 0.5, 0, 0.2512]], "relaxed_in": "r²SCAN", "starting_structure": "a calculated one, made by putting other elements into a structure from the Materials Project or the Crystallography Open Database and relaxing it with the learned potential PET-OMat"}, "values": {"unscreened_plasma_energy_of_free_electrons_eV": 4.92, "least_unscreened_plasma_energy_over_polarisations_eV": 3.17, "polarisation_of_plasmon_and_onset": "along b", "lowest_plasmon_eV": 2.68, "interband_onset_eV": null, "width_of_clear_window_above_plasmon_eV": 1.2, "reflectance_percent": {"450 nm": 15, "550 nm": 64, "633 nm": 78, "650 nm": 79}, "permittivity_at_633_nm": {"ε1": -5.5, "ε2": 2.3}, "dip_in_reflectance": {"wavelength_nm": 400, "reflectance_percent": 4}, "interband_ε2": {"0.5 eV": 2.1, "0.75 eV": 23, "1 eV": 27, "1.25 eV": 9.1, "1.5 eV": 4.8, "2 eV": 1.9, "3 eV": 0.76, "5 eV": 3.8}, "plasmonic_quality_−ε1/ε2_at_633_nm": 2.4, "colour_CIELAB": {"L*": 84, "a*": -4, "b*": 54, "C*": 54}, "sunlight_absorbed_by_an_opaque_piece_percent": 32, "daylight_through_a_10_nm_film_percent": 79, "width_of_hyperbolic_range_eV": 0.23, "absorption_of_a_small_sphere_in_water_um2_per_um3": {"400 to 700 nm": 53, "700 to 1350 nm": 5.3}, "mean_interband_ε2_from_800_to_2500_nm": 16}, "ground_state": {"method": "r²SCAN", "program": "dft", "energy_above_hull_meV_per_atom": 9, "magnetic_order": "none"}, "notes_on_the_results": {"notes": ["The free electrons' plasma energy is 4.92 eV (5.2 along a, 6.0 along b and 3.2 along c). The plasmon is given for light polarised along b, where the crystal conducts best. With the transitions between bands, the lowest plasmon lies at 2.68 eV, where that polarisation's ε₁ rises through zero and ε₂, with the free electrons' part, is 0.74. By axis, the lowest plasmons are: 2.70 eV along a, 2.68 eV along b and 2.83 eV (a zero at 0.51 eV is too damped) along c.", "Up to 8 eV, the mean ε₂ of the transitions between bands has a local peak of 42 at 0.9 eV. For light polarised along b, the ε₂ of the transitions between bands is already over 1 at 0.3 eV, the lowest energy that is looked at, so no onset is given. But it falls under 1 higher up. Counting only energies below 5 eV, it stays there longest from 1.51 eV, and that stretch ends at 3.88 eV. It stays under 1 from the plasmon up to 3.88 eV, which is a clear window of 1.20 eV.", "At 633 nm, by axis, ε is −5.2 + 2.0i along a, −4.7 + 1.0i along b and −6.5 + 4.0i along c. Depending on the polarisation, it reflects 77% along a, 85% along b and 70% along c, a contrast of 15 points.", "Between 0.5 and 5 eV, a small sphere of it in water absorbs with its most prominent peak at 2.10 eV, where its cross-section for each volume is 138 μm² per μm³ and ε is −3.3 + 0.97i for the polarisation that absorbs most. The sphere's plasmon needs ε₁ near −3.5 and a small ε₂.", "From 0.54 eV to 0.77 eV the crystal is hyperbolic: ε₁ is negative for one polarisation and positive for another, and in both larger in size than ε₂. The loss matters least at 0.62 eV, where ε is −53 + 15i along a, −81 + 25i along b and 28 + 7.8i along c. Its lower end is set by the positive ε₁, and just beyond it ε is 5.0 + 7.2i along c. Its upper end is set by the positive ε₁, and just beyond it ε is 56 + 62i along c."]}, "run_times": {"this_property": ["r²SCAN single point with independent-particle optics (8 atoms, 360 k-points, 180-point k-mesh for the optics, 106 bands, k·p interpolation between the k-points): 50 s on 4 vCPUs (AMD EPYC)."]}}